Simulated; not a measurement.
{"formula": "BaAu2GaSn", "space_group": "P4/nmm", "property": "plasma frequency and Fermi velocity", "method": {"name": "r²SCAN", "program": "The DFT code and BoltzTraP2 26.3.1", "known_error": "In our tests on 28 metals, its plasma frequencies missed the measured ones by 13% in the median and were mostly too high, most of all in the magnets Fe and FeSn, at 1.7 and 2.6 times the measured."}, "notes": ["BoltzTraP2 interpolated the bands from 550 irreducible k-points. The sums over the Fermi surface are at 300 K, without spin–orbit coupling. The plasma frequency is Drude's, unscreened. All electrons are taken to have one mean free path λ, which isn't calculated. Correlations that make electrons heavier are left out."], "structure": {"origin_choice": 2, "cell": {"a": 4.785, "c": 10.704}, "sites": [["Ba", "2c", 0.25, 0.25, 0.2394], ["Au", "2a", 0.75, 0.25, 0], ["Au", "2c", 0.25, 0.25, 0.6494], ["Ga", "2c", 0.25, 0.25, 0.892], ["Sn", "2b", 0.75, 0.25, 0.5]], "relaxed_in": "r²SCAN", "starting_structure": "a calculated one from the Open Quantum Materials Database"}, "values": {"plasma_frequency_eV": 4.49, "rms_fermi_velocity_1e5_m_per_s": 6.04, "resistivity_times_mean_free_path_1e-16_ohm_m2": 17.7, "lowest_plasma_frequency_eV": 2.36, "highest_plasma_frequency_eV": 5.24, "resistivity_times_mean_free_path_along_best_axis_1e-16_ohm_m2": 13.1, "resistivity_times_mean_free_path_along_worst_axis_1e-16_ohm_m2": 59.3}, "ground_state": {"method": "r²SCAN", "program": "dft", "energy_above_hull_meV_per_atom": 0, "magnetic_order": "none"}, "notes_on_the_results": {"notes": ["The plasma frequency is 5.24 eV in the ab plane and 2.36 along c, with a root mean square of 4.49. On their own k-mesh, these sums have 0.52 states per eV and atom at the Fermi level.", "The resistivity times λ is 13.1 × 10⁻¹⁶ Ω m² in the ab plane and 59.3 along c, with a harmonic mean of 17.7."]}, "run_times": {"this_property": ["r²SCAN single point with band energies (10 atoms, 192 k-points, bands at 40 k-points): 11 s on 4 vCPUs (AMD EPYC).", "r²SCAN single point with band energies, 6 runs (10 atoms, 192 k-points): from 14 s (bands at 93 k-points) to 33 s (bands at 320 k-points) on 16 vCPUs (AMD EPYC), summing to 2.3 min.", "BoltzTraP2, band interpolation and Boltzmann transport, 4 runs (10 atoms, 6 bands): from 4 s (40 irreducible k-points) to 7 s (550 irreducible k-points) on 4 vCPUs (AMD EPYC), summing to 22 s.", "Together these used 39 vCPU-minutes."]}}